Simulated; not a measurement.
{"title": "GeH₄(g) → GeH₃* + H*, at two bonded surface atoms (bare Si and bare Si) on otherwise H-covered Si(110)", "sort": "dissociative adsorption", "process": "epitaxy on Si from the vapour, or its doping, pretreatment or contamination", "equation": "GeH₄(g) → GeH₃* + H*", "surface": "H-covered Si(110): unreconstructed. Each dangling bond bears H, except at the reacting site. The site is two bonded surface atoms (Si and Si), which are bare. What it costs to uncover a site isn't counted. In the equation, * marks a group on the surface.", "molecules": ["germane"], "series": [{"series": "dissociative adsorption, as the reaction changes (crystal: Si; face: (110); cover of the other sites: H; at two bonded surface atoms (bare Si and bare Si))", "what_changes": "the reaction", "here": "GeH₄(g) → GeH₃* + H*"}, {"series": "dissociative adsorption, as the face changes (reaction: GeH₄(g) → GeH₃* + H*; crystal: Si; cover of the other sites: H)", "what_changes": "the face", "here": "(110), at two bonded surface atoms (bare Si and bare Si)"}, {"series": "dissociative adsorption, as the crystal changes (reaction: GeH₄(g) → GeH₃* + H*; face: (110); cover of the other sites: H; site: two bonded surface atoms)", "what_changes": "the crystal", "here": "Si, at two bonded surface atoms (bare Si and bare Si)"}, {"series": "dissociative adsorption, as the site changes (reaction: GeH₄(g) → GeH₃* + H*; crystal: Si; face: (110); cover of the other sites: H)", "what_changes": "the site", "here": "at two bonded surface atoms (bare Si and bare Si)"}, {"series": "dissociative adsorption, as the site's atoms change (reaction: GeH₄(g) → GeH₃* + H*; crystal: Si; face: (110); cover of the other sites: H; site: two bonded surface atoms)", "what_changes": "the site's atoms", "here": "at two bonded surface atoms (bare Si and bare Si)"}], "method": {"slab": "The slab has 5 atomic layers, and was built at the bulk's r²SCAN+rVV10 lattice constants. Its lowest layer is held, as is the underside's ending of H. The top's reconstruction and cover were chosen, and weren't tested against others. For this record DFT relaxed all but the 24 held atoms of the slab's 82 (Si₆₀H₂₂), in a periodic cell of 11.53 by 10.87 Å at 90° (1.25 nm²) that is 27.5 Å high.", "dft": "Plane-wave PAW DFT in our DFT code, with a cutoff of 510 eV (around which the plane waves fade out), a 2×2 mesh of k-points shifted from Γ by 0.5 and 0.5 of a step, Gaussian smearing of 0.02 eV and a dipole correction. Each gas is one molecule in a box, at the same cutoff. Structures were converged on r²SCAN+rVV10's own forces, to 0.03 eV/Å unless a doubt says otherwise, by our optimiser, in which a learned potential only chooses the next point. Each energy is then a single point with a search for lower electronic states, magnetic ones included. The values in HSE06-D3(BJ), rev-vdW-DF2 and RPBE are such single points on r²SCAN+rVV10's structures, and not those methods' own minima or saddles. RPBE has no dispersion term, so can put a state that dispersion binds, as it does a large adsorbed molecule, far too high.", "search": "Paths were searched with the potential PET-MAD (PET-MAD-S 1.6, learned from r²SCAN without spin), with D3(BJ) added. From 2 choices of reacting atoms it relaxed 103 poses with the bonds half made, tried to climb from 9 of them to saddles, and drove the bonds from 10 other starts, and found 12 paths, repeats included. 3 of the lowest paths were then tried in DFT. The record gives one that runs downhill from the gas if there is one, and otherwise the lowest, preferring those without side reactions. Each saddle has a negative curvature in DFT, and was followed down on both sides. A lower path, or another reaction altogether, may exist. Any barrier between the gas and the path's start wasn't searched for in DFT.", "clusters": "A value “on a cluster” is the slab's in HSE06-D3(BJ), plus the named method's less HSE06-D3(BJ)'s on H16GeSi6, which is cut from each structure around the reacting atoms, with H on its 10 cut bonds. A gas is its own cluster. Those runs are our DFT code's, all-electron and scalar-relativistic, with the functionals in x2c-TZVPPall with added diffuse functions, and with no counterpoise correction. CCSD(T) is on restricted Hartree–Fock orbitals, with a frozen core and frozen natural orbitals, in x2c-TZVPPall, and MP2 adds the step to x2c-QZVPPall with diffuse functions, without extrapolating. Whatever the cluster leaves out, such as most of a molecule's binding by dispersion, stays the hybrid's. As a test of the cut, the change from r²SCAN+rVV10 to HSE06-D3(BJ) in the barrier differs by 0.02 eV between cluster and slab, or 5% of that value.", "zero_point_terms": "They are harmonic, from the vibrations of 13 atoms at and around the reacting bonds, with all the others held. Each is for r²SCAN+rVV10's own states, and needn't suit a method whose value is between others.", "warnings": "The optimiser's points go through the program's interface for dynamics, which can warn of a trajectory's energy whenever the search jumps to an unrelated structure. A real change of electronic state at a given structure shows against its single point, and is then listed as a doubt."}, "known_errors": ["This sort of step missed our check against measurements. Against 3 measured activation energies of hydrides' and HCl's sticking on Si(001) and Ge(001), with zero-point terms added and the lowest of our mechanisms for each, r²SCAN+rVV10 was off by 0.33 eV on average (98% of their mean size), and too low in each. On the same structures the error was 0.26 eV (77%) in HSE06-D3(BJ), 0.21 eV (62%) in rev-vdW-DF2, 0.19 eV (57%) in RPBE. An apparent activation energy of sticking is only a rough measure of the saddle's energy from the gas.", "In 94 random steps of this kind, a second search with two to four times the tries found a path more than 0.1 eV lower, or one with no barrier, in 6, where barriers averaged 1.0 eV. Six slower ones hadn't ended, and neither search can find a mechanism that wasn't among its routes.", "On our structures, mostly of non-metals, VASP's single points repeated 133 of r²SCAN+rVV10's barriers to 0.008 eV on average (1% of their mean size), and 159 reaction energies to 0.012 eV (1%). A finer k-mesh moved such values by under 0.01 eV on average (under 1%), and by 0.17 eV at most.", "Energies are electronic ones, extrapolated to no smearing, with no zero-point, thermal or entropy terms and no spin–orbit coupling. They hold for this slab and coverage, and the slab's size wasn't varied for this case."], "reacting_bonds": {"site_and_mechanism": "GeH₃ goes to a surface Si atom and H to the other", "bonds_to_form": ["Ge83–Si2", "H84–Si5"], "bonds_to_break": ["Ge83–H84"]}, "outcome": "One saddle was found on the path.", "values": [{"quantity": "barrier", "definition": "The energy of the saddle less that of the path's start.", "eV": {"r²SCAN+rVV10": 0.44, "CCSD(T) on a cluster": 0.55, "HSE06-D3(BJ)": 0.44, "rev-vdW-DF2": 0.47, "RPBE": 0.41, "ωB97M-V on a cluster": 0.55}, "agreement": "The slab's 3 methods with dispersion span 0.03 eV, or 7% of r²SCAN+rVV10's value.", "zero_point_term_to_add_eV": {"r²SCAN+rVV10": -0.02}}, {"quantity": "saddle's energy from the gas", "definition": "The energy of the saddle less that of the reactants apart. It's negative where the saddle lies below the gas's level.", "eV": {"r²SCAN+rVV10": 0.05, "CCSD(T) on a cluster": 0.21, "HSE06-D3(BJ)": -0.04, "rev-vdW-DF2": 0.11, "RPBE": 0.52, "ωB97M-V on a cluster": 0.13}, "agreement": "The slab's 3 methods with dispersion disagree on the sign, and span 0.15 eV. RPBE, without dispersion, has the same sign as r²SCAN+rVV10.", "zero_point_term_to_add_eV": {"r²SCAN+rVV10": 0.01}}, {"quantity": "reverse barrier", "definition": "The energy of the saddle less that of the path's end.", "eV": {"r²SCAN+rVV10": 2.54, "CCSD(T) on a cluster": 2.74, "HSE06-D3(BJ)": 2.53, "rev-vdW-DF2": 2.38, "RPBE": 2.3, "ωB97M-V on a cluster": 2.66}, "agreement": "The slab's 3 methods with dispersion span 0.16 eV, or 6% of r²SCAN+rVV10's value.", "zero_point_term_to_add_eV": {"r²SCAN+rVV10": -0.06}}, {"quantity": "largest rise", "definition": "Each method's own largest rise from one state to a later one, between the reactants and the products, among the states that it calculated. In r²SCAN+rVV10 it's from the path's start to the saddle.", "eV": {"r²SCAN+rVV10": 0.44, "CCSD(T) on a cluster": 0.55, "HSE06-D3(BJ)": 0.44, "rev-vdW-DF2": 0.47, "RPBE": 0.52, "ωB97M-V on a cluster": 0.55}, "agreement": "The slab's 3 methods with dispersion span 0.03 eV, or 7% of r²SCAN+rVV10's value.", "zero_point_term_to_add_eV": {"r²SCAN+rVV10": -0.02}}, {"quantity": "adsorption energy", "definition": "The energy of the path's start less that of the reactants apart. It's negative where the gas binds, before it reacts. Only places near the reacting sites were searched.", "eV": {"r²SCAN+rVV10": -0.39, "CCSD(T) on a cluster": -0.34, "HSE06-D3(BJ)": -0.49, "rev-vdW-DF2": -0.36, "RPBE": 0.11, "ωB97M-V on a cluster": -0.42}, "agreement": "The slab's 3 methods with dispersion agree on the sign, and span 0.13 eV, or 33% of r²SCAN+rVV10's value. RPBE, without dispersion, has the opposite sign to r²SCAN+rVV10.", "zero_point_term_to_add_eV": {"r²SCAN+rVV10": 0.03}}, {"quantity": "reaction energy", "definition": "The energy of the path's end less that of the reactants apart. It's negative where the step releases energy. The product is the minimum in which this path ends, and may not be the lowest.", "eV": {"r²SCAN+rVV10": -2.5, "CCSD(T) on a cluster": -2.53, "HSE06-D3(BJ)": -2.58, "rev-vdW-DF2": -2.26, "RPBE": -1.79, "ωB97M-V on a cluster": -2.53}, "agreement": "The slab's 3 methods with dispersion agree on the sign, and span 0.32 eV, or 13% of r²SCAN+rVV10's value. RPBE, without dispersion, has the same sign as r²SCAN+rVV10.", "zero_point_term_to_add_eV": {"r²SCAN+rVV10": 0.07}}], "rate_constants": {"about": "log₁₀ of rates in s⁻¹ over one saddle at one site, by harmonic transition-state theory. Each takes its method's energies, and r²SCAN+rVV10's quantum vibrations of the atoms that the zero-point terms cover, with those under 50 cm⁻¹ raised to that. The spread is that of the methods with dispersion. It isn't the whole error, since tunnelling, other paths, anharmonic motion and the other atoms' entropy are left out. None is given where a barrier is too low for the theory, or from a molecule that the method binds by under 3kT. They haven't been checked against measurements, and aren't rates of growth or etching.", "tables": [{"of": "From the gas over the saddle. It's for a free site and an ideal gas at 1 Torr, and holds while adsorbed molecules mostly desorb again. None is given where they would mostly fill the site.", "rates": [{"celsius": 400, "log10_per_second": {"r²SCAN+rVV10": 1.9, "CCSD(T) on a cluster": 0.7, "HSE06-D3(BJ)": 2.6, "rev-vdW-DF2": 1.4, "RPBE": -1.6, "ωB97M-V on a cluster": 1.3}, "spread_in_decades": 1.9}, {"celsius": 600, "log10_per_second": {"r²SCAN+rVV10": 2.2, "CCSD(T) on a cluster": 1.2, "HSE06-D3(BJ)": 2.7, "rev-vdW-DF2": 1.8, "RPBE": -0.6, "ωB97M-V on a cluster": 1.7}, "spread_in_decades": 1.5}, {"celsius": 800, "log10_per_second": {"r²SCAN+rVV10": 2.4, "CCSD(T) on a cluster": 1.6, "HSE06-D3(BJ)": 2.8, "rev-vdW-DF2": 2.0, "RPBE": 0.1, "ωB97M-V on a cluster": 2.0}, "spread_in_decades": 1.2}, {"celsius": 1000, "log10_per_second": {"r²SCAN+rVV10": 2.5, "CCSD(T) on a cluster": 1.9, "HSE06-D3(BJ)": 2.9, "rev-vdW-DF2": 2.2, "RPBE": 0.7, "ωB97M-V on a cluster": 2.2}, "spread_in_decades": 1.0}]}, {"of": "From the path's start over the saddle. The molecule can desorb instead, so this doesn't rank gases by how readily they react.", "rates": [{"celsius": 400, "log10_per_second": {"r²SCAN+rVV10": 9.0, "CCSD(T) on a cluster": 8.2, "HSE06-D3(BJ)": 9.0, "rev-vdW-DF2": 8.8, "RPBE": null, "ωB97M-V on a cluster": 8.2}, "spread_in_decades": 0.8}, {"celsius": 600, "log10_per_second": {"r²SCAN+rVV10": 9.7, "CCSD(T) on a cluster": 9.1, "HSE06-D3(BJ)": 9.7, "rev-vdW-DF2": 9.5, "RPBE": null, "ωB97M-V on a cluster": 9.1}, "spread_in_decades": 0.6}, {"celsius": 800, "log10_per_second": {"r²SCAN+rVV10": 10.2, "CCSD(T) on a cluster": 9.7, "HSE06-D3(BJ)": 10.2, "rev-vdW-DF2": 10.0, "RPBE": null, "ωB97M-V on a cluster": 9.7}, "spread_in_decades": 0.5}, {"celsius": 1000, "log10_per_second": {"r²SCAN+rVV10": 10.5, "CCSD(T) on a cluster": null, "HSE06-D3(BJ)": 10.5, "rev-vdW-DF2": null, "RPBE": null, "ωB97M-V on a cluster": 10.1}}]}, {"of": "Backwards from the path's end over the saddle.", "rates": [{"celsius": 400, "log10_per_second": {"r²SCAN+rVV10": -5.8, "CCSD(T) on a cluster": -7.2, "HSE06-D3(BJ)": -5.7, "rev-vdW-DF2": -4.5, "RPBE": -4.0, "ωB97M-V on a cluster": -6.7}, "spread_in_decades": 2.7}, {"celsius": 600, "log10_per_second": {"r²SCAN+rVV10": -1.5, "CCSD(T) on a cluster": -2.6, "HSE06-D3(BJ)": -1.4, "rev-vdW-DF2": -0.5, "RPBE": -0.1, "ωB97M-V on a cluster": -2.1}, "spread_in_decades": 2.1}, {"celsius": 800, "log10_per_second": {"r²SCAN+rVV10": 1.2, "CCSD(T) on a cluster": 0.3, "HSE06-D3(BJ)": 1.3, "rev-vdW-DF2": 2.0, "RPBE": 2.4, "ωB97M-V on a cluster": 0.7}, "spread_in_decades": 1.7}, {"celsius": 1000, "log10_per_second": {"r²SCAN+rVV10": 3.1, "CCSD(T) on a cluster": 2.3, "HSE06-D3(BJ)": 3.2, "rev-vdW-DF2": 3.8, "RPBE": 4.1, "ωB97M-V on a cluster": 2.6}, "spread_in_decades": 1.5}]}]}, "notes": ["HSE06-D3(BJ)'s values, and those on a cluster that build on them, are less sure, since the program warned of the path's start (dispersion reference change)."], "states": {"about": "All of these are r²SCAN+rVV10's, unless a key names another method. An atom's number is its place in the cell, and a bonded neighbour is any atom within about 1.3 times the sum of the covalent radii, which at a saddle can be a mere contact. Energies count from the surface before the step, with any arriving gas far away. An imaginary wavenumber is from DFT's curvature along a direction that the optimiser's model gave, so its size is a lower limit. Stiff vibrations are the harmonic ones above 1300 cm⁻¹, of the atoms around the reacting bonds alone. Bader's charges are left out where their basins were doubtful, and on a slab with covalent bonds between like atoms, where their signs can mislead. Löwdin's are on another scale, and are too positive by the electrons that their orbitals miss, as their mean shows. A slab's gap and edges are those of the whole thin slab at its k-points, surface states and underside included, so they aren't the material's own. Those points omit Γ, so they can overstate even the slab's gap, and serve only to compare states. Where a molecule has no bound empty level, its LUMO is a state of its box. The dipole is the whole cell's, and is positive where its positive end is on top.", "in_order": [{"state": "the surface before the step", "is": "a minimum", "stiff_vibrations_per_cm": [2136, 2160], "bonded_neighbours_Å": {"Si2": "Si5 2.28, Si4 2.37, Si14 2.41", "Si5": "Si2 2.28, Si17 2.32, Si3 2.34"}, "loewdin_charges_e": {"Si2": -0.14, "Si5": 0.22, "mean of all atoms": 0.04}, "gap_eV": {"r²SCAN+rVV10": 1.0, "HSE06-D3(BJ)": 1.41}, "band_edges_from_the_vacuum_eV": {"r²SCAN+rVV10": {"highest_filled": -5.14, "lowest_empty": -4.15}, "HSE06-D3(BJ)": {"highest_filled": -5.35, "lowest_empty": -3.94}}, "dipole_e_Å": -0.07}, {"state": "the arriving gas", "is": "a molecule of GeH₄", "lengths_Å": {"Ge83–H84": 1.52}, "stiff_vibrations_per_cm": [2165, 2175, 2176, 2176], "bonded_neighbours_Å": {"Ge83": "H84 1.52, H87 1.52, H86 1.52, H85 1.52", "H84": "Ge83 1.52"}, "loewdin_charges_e": {"Ge83": 0.39, "H84": -0.04, "mean of all atoms": 0.04}, "homo_lumo_gap_eV": {"r²SCAN+rVV10": 8.5, "HSE06-D3(BJ)": 8.66}}, {"state": "the path's start", "is": "a minimum", "energy_eV": -0.39, "lengths_Å": {"Ge83–Si2": 3.81, "H84–Si5": 1.85, "Ge83–H84": 1.6}, "stiff_vibrations_per_cm": [1765, 2117, 2148, 2155, 2192, 2211], "bonded_neighbours_Å": {"Si2": "Si5 2.32, Si4 2.38, Si14 2.39", "Si5": "H84 1.85, Si2 2.32, Si17 2.34, Si3 2.35", "Ge83": "H85 1.51, H86 1.52, H87 1.52, H84 1.60", "H84": "Ge83 1.60, Si5 1.85"}, "loewdin_charges_e": {"Si2": -0.22, "Si5": 0.24, "Ge83": 0.49, "H84": -0.07, "mean of all atoms": 0.04}, "gap_eV": {"r²SCAN+rVV10": 1.32, "HSE06-D3(BJ)": 1.76}, "dipole_e_Å": 0.28}, {"state": "the saddle", "is": "a saddle", "energy_eV": 0.05, "lengths_Å": {"Ge83–Si2": 2.98, "H84–Si5": 1.6, "Ge83–H84": 1.83}, "angles_deg": {"H84–Ge83–Si2": 73, "Ge83–H84–Si5": 113}, "imaginary_wavenumber_per_cm": 276, "stiff_vibrations_per_cm": [1704, 2067, 2119, 2139, 2144, 2193], "bonded_neighbours_Å": {"Si2": "Si5 2.33, Si4 2.36, Si14 2.36, Ge83 2.98", "Si5": "H84 1.60, Si2 2.33, Si17 2.35, Si3 2.36, Ge83 2.85", "Ge83": "H85 1.52, H86 1.52, H87 1.54, H84 1.83, Si5 2.85, Si2 2.98", "H84": "Si5 1.60, Ge83 1.83"}, "loewdin_charges_e": {"Si2": -0.22, "Si5": 0.2, "Ge83": 0.53, "H84": -0.04, "mean of all atoms": 0.04}, "gap_eV": {"r²SCAN+rVV10": 1.26, "HSE06-D3(BJ)": 1.69}, "dipole_e_Å": 0.28}, {"state": "the path's end", "is": "a minimum", "energy_eV": -2.5, "lengths_Å": {"Ge83–Si2": 2.39, "H84–Si5": 1.5, "Ge83–H84": 3.81}, "stiff_vibrations_per_cm": [2110, 2121, 2144, 2148, 2151, 2160], "bonded_neighbours_Å": {"Si2": "Si5 2.34, Si4 2.34, Si14 2.36, Ge83 2.39", "Si5": "H84 1.50, Si17 2.34, Si2 2.34, Si3 2.35", "Ge83": "H86 1.52, H85 1.53, H87 1.53, Si2 2.39", "H84": "Si5 1.50"}, "loewdin_charges_e": {"Si2": 0.03, "Si5": 0.14, "Ge83": 0.24, "H84": -0.05, "mean of all atoms": 0.04}, "gap_eV": {"r²SCAN+rVV10": 2.05, "HSE06-D3(BJ)": 2.49}, "dipole_e_Å": -0.02}]}, "structures": {"about": "Positions in Å of the reacting groups and the atoms that hold them, with the vacuum along +z. The slab is periodic in its plane, so two bonded atoms may be printed a cell apart. The minima and saddles are r²SCAN+rVV10's.", "the path's start": "Si2 3.79 1.14 15.19; Si3 7.67 1.36 14.83; Si4 1.99 2.66 14.86; Si5 5.60 2.44 14.57; Si14 3.86 0.06 13.06; Si17 5.75 4.11 12.94; Ge83 5.54 3.64 17.48; H84 5.78 3.71 15.90; H85 4.04 3.49 17.65; H86 6.33 2.44 17.96; H87 6.09 4.96 18.00", "the saddle": "Si2 3.81 1.19 15.08; Si3 7.69 1.36 14.84; Si4 1.99 2.67 14.86; Si5 5.66 2.54 14.65; Si14 3.83 0.01 13.04; Si17 5.78 4.14 12.93; Ge83 5.14 2.41 17.46; H84 5.66 3.39 16.01; H85 3.71 2.81 17.76; H86 5.61 1.01 17.83; H87 6.11 3.41 18.11", "the path's end": "Si2 3.85 1.37 14.91; Si3 7.68 1.37 14.88; Si4 1.93 2.72 14.87; Si5 5.76 2.72 14.86; Si14 3.85 -0.01 13.00; Si17 5.77 4.09 12.96; Ge83 3.94 0.40 17.09; H84 5.76 3.59 16.08; H85 2.89 1.10 17.96; H86 3.70 -1.10 17.17; H87 5.31 0.70 17.69"}, "run_times": ["relaxations with the learned potential PET-MAD and D3(BJ) (82 atoms): 29 s on 8 vCPUs (AMD EPYC).", "search for the step's paths with the learned potential PET-MAD and D3(BJ) (87 atoms): 1,196 s on 16 vCPUs (AMD EPYC).", "r²SCAN+rVV10 relaxation in our DFT code, with the learned potential PET-MAD choosing the steps, 3 runs (82 to 87 atoms): 39 to 96 s each on 16 vCPUs (AMD EPYC).", "r²SCAN+rVV10 single point in our DFT code, with a search for lower electronic states, 6 runs (82 to 87 atoms): 44 to 110 s each on 16 vCPUs (AMD EPYC).", "r²SCAN+rVV10 relaxation of a molecule in our DFT code, with the learned potential PET-MAD choosing the steps (5 atoms): 18 s on 8 vCPUs (AMD EPYC).", "r²SCAN+rVV10 single point of a molecule in our DFT code, with a search for lower electronic states (5 atoms): 19 s on 8 vCPUs (AMD EPYC).", "r²SCAN+rVV10 search for saddles and their ends in our DFT code, with the learned potential PET-MAD choosing the steps (87 atoms): 430 s on 16 vCPUs (AMD EPYC).", "rev-vdW-DF2 single point of a molecule in our DFT code, with a search for lower electronic states (5 atoms): 11 s on 8 vCPUs (AMD EPYC).", "RPBE single point of a molecule in our DFT code, with a search for lower electronic states (5 atoms): 6 s on 8 vCPUs (AMD EPYC).", "HSE06-D3(BJ) single point of a molecule in our DFT code, with a search for lower electronic states (5 atoms): 16 s on 8 vCPUs (AMD EPYC).", "rev-vdW-DF2 single point in our DFT code, with a search for lower electronic states (82 atoms): 45 s on 16 vCPUs (AMD EPYC).", "RPBE single point in our DFT code, with a search for lower electronic states (82 atoms): 38 s on 16 vCPUs (AMD EPYC).", "HSE06-D3(BJ) single point in our DFT code, with a search for lower electronic states (82 atoms): 13 s on one H200.", "rev-vdW-DF2 single points on 3 structures in our DFT code, with a search for lower electronic states (87 atoms): 132 s on 16 vCPUs (AMD EPYC).", "RPBE single points on 3 structures in our DFT code, with a search for lower electronic states (87 atoms): 87 s on 16 vCPUs (AMD EPYC).", "HSE06-D3(BJ) single points on 3 structures in our DFT code, with a search for lower electronic states (87 atoms): 42 s on one H200.", "r²SCAN+rVV10 force constants by finite differences in our DFT code, 4 runs (82 to 87 atoms): 237 to 583 s each on 16 vCPUs (AMD EPYC).", "r²SCAN+rVV10 force constants by finite differences in our DFT code (5 atoms): 53 s on 8 vCPUs (AMD EPYC).", "single points of a molecule or a capped cluster in HSE06-D3(BJ), ωB97M-V, r²SCAN+rVV10, in a triple-zeta basis, in our DFT code, 5 runs (5 to 23 atoms): 4 to 27 s each on 8 vCPUs (AMD EPYC).", "CCSD(T) of a molecule or a capped cluster in a triple-zeta basis, with MP2 in a quadruple-zeta one, in our DFT code, 4 runs (18 to 23 atoms): 57 to 137 s each on 16 vCPUs (AMD EPYC).", "CCSD(T) of a molecule or a capped cluster in a triple-zeta basis, with MP2 in a quadruple-zeta one, in our DFT code (5 atoms): 5 s on 8 vCPUs (AMD EPYC)."]}